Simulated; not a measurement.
{"formula": "C6H8N2O4", "space_group": "P2_1/c", "property": "band gap", "method": {"name": "HSE06, without phonons or spin–orbit coupling, but for the values that name the coupling", "program": "dft", "known_error": ""}, "notes": ["HSE06's band edges were sought on its k-mesh, at points where the ground state's bands lie at or near their edges, and where its own levels pointed to a narrower gap. So a place that symmetry doesn't fix is usually taken from those bands, and is only rough.", "Coordinates of k are in the reciprocal axes of the conventional cell."], "structure": {"cell": {"a": 5.256, "b": 5.929, "c": 12.321, "beta": 104.42}, "sites": [["C", "4e", 0.022, 0.018, 0.0588], ["C", "4e", 0.2049, 0.1624, 0.1166], ["C", "4e", 0.3896, 0.1932, 0.5759], ["H", "4e", 0.0933, 0.0748, 0.8946], ["H", "4e", 0.3582, 0.0163, 0.5939], ["H", "4e", 0.3643, 0.2137, 0.4861], ["H", "4e", 0.4078, 0.7333, 0.8805], ["O", "4e", 0.0736, 0.0762, 0.2795], ["O", "4e", 0.4079, 0.2041, 0.7918], ["N", "4e", 0.2288, 0.1775, 0.2372]], "relaxed_in": "r²SCAN+rVV10", "starting_structure": "a measured one from the Crystallography Open Database"}, "values": {"band_gap_eV": 2.83, "gap_type": "indirect", "valence_top_at": "zone-boundary point k = (0.5, 0, 0)", "conduction_bottom_at": "zone-boundary point k = (0.5, 0.5, −0.5)", "least_direct_gap_eV": 2.88, "least_direct_gap_at": "near k = (0.5, 0.33, 0)", "band_gap_with_spin_orbit_eV": 2.83}, "ground_state": {"method": "r²SCAN+rVV10", "program": "dft", "energy_above_hull_meV_per_atom": 540, "band_gap_eV": 2.07, "magnetic_order": "none"}, "notes_on_the_results": {"notes": ["Spin–orbit coupling doesn't change the gap in r²SCAN on this structure, and so is taken not to change HSE06's.", "The remaining notes are on the crystal's structure and ground state.", "Its volume ends 8% smaller than in the measured structure from which it began. The calculation leaves out thermal and zero-point expansion.", "Another structure of this formula, a measured one (COD 7103920) in space group P2_1/c too, made of separate CH₂O₂ and C₄H₄N₂ groups, lies 298 meV per atom below the crystal."]}, "run_times": {"this_property": ["HSE06 single point with band energies (40 atoms, 30 k-points, bands at 7 k-points): 14 s on 16 vCPUs (AMD EPYC).", "r²SCAN single point (40 atoms, 30 k-points): 15 s on 4 vCPUs (Intel Xeon).", "r²SCAN single point (40 atoms, 112 k-points): 10 s on 16 vCPUs (Intel Xeon).", "r²SCAN single point with band energies, 2 runs (40 atoms, 30 k-points): 9 s (bands at 36 k-points) and 11 s (bands at 72 k-points) on 16 vCPUs (Intel Xeon).", "r²SCAN+SOC single point with band energies (40 atoms, 30 k-points, with a search for the band edges over many further k-points): 32 s on 16 vCPUs (Intel Xeon).", "Together these used 21 vCPU-minutes.", "Of these, the runs added for a study of the band edges with spin–orbit coupling (methods run: r²SCAN, r²SCAN+SOC) used 18 vCPU-minutes.", "A calculation may also rest on runs that weren't added for it."]}}